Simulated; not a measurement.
{"material": "Zr(0001) on Ta-ended Ta₂B(001) (CuAl₂ structure)", "family": "metal films on borides", "design": {"metal": "Zr(0001)", "substrate": "Ta2B(001):Ta"}, "interface": "Zr(0001) on Ta-ended Ta₂B(001) (CuAl₂ structure)", "metal_structure": "hcp", "model": "A clean film on a clean face, at 0 K. It is strained to a common cell with at least six of its atoms to a layer, and never to a smaller one or a multiple of that, even where the two lattices match, so it usually meets the face at many different sites. The work of adhesion is the work to part them, or twice the metal's surface energy if that is less. The contact angle follows from it by the Young–Dupré equation.", "method": "r²SCAN+rVV10 with PAW at 450 eV, in the DFT code. The learned potential PET-MAD searched for the face's reconstruction and the film's placing, and DFT relaxed the lowest that it found, with the ceramic's lower half held and the film's outer layers rigid. There is no dipole correction. Each material's crystal and surface energy, and an insulator's band edges, were calculated once beforehand, and aren't among this design's timed runs.", "check_against_measurements": {"summary": "The work of adhesion was compared with published wetting, mostly read at second hand (Samsonov 1973, Passerone 2006 and 2007, and others). Nearly all is of liquid drops, whose works were divided by 0.78, the median ratio of the liquids' measured tensions to the calculated surface energies. On 18 pairs, changes were 1.21 J/m² off, against 1.36 for predicting none. All 18 were calculated to wet fully, though 13 were measured at over 90°, perhaps on oxidised faces. Each value is then twice the metal's surface energy, whatever the substrate. With one disputed pair, Cu on TiB₂, the method is no better than predicting no change. The height is unchecked. Those pairs are all on TiB₂, ZrB₂ and HfB₂, so the other borides are unchecked, as are films of Sb, Bi and compounds.", "properties": {"work of adhesion": {"bar": "missed, with an error in a change of 1.21 J/m² where at most 0.45 was allowed, and 55% of signs right where 80% were needed", "least_change_taken_as_resolved": "1.3 J/m²"}}}, "known_limit": "The work to part is the strained film's, while the metal's surface energy is the unstrained one. The contact angle, the cap on the work of adhesion and any interface energy therefore mix the two, and may be biased where the strain changes the film's area by over 5%, as it does in this cell. The size of that bias wasn't calculated.", "warnings": ["This face's ending names its highest atoms, or an ionic crystal's highest cation, which needn't make up its whole outer plane."], "work_of_adhesion_J_per_m2": 3.9, "work_to_part_J_per_m2": 4.07, "work_to_part_before_sides_relax_J_per_m2": 4.29, "work_to_part_by_PET_MAD_J_per_m2": 3.8, "given_back_as_sides_relax_J_per_m2": {"film": 0.11, "ceramic": 0.1}, "contact_angle_degrees": 0, "metal_surface_energy_J_per_m2": 1.95, "ceramic_surface_energy_mean_of_both_faces_J_per_m2": 3.34, "first_layer_above_highest_ceramic_atom_angstrom": 2.53, "first_layer_to_nearest_ceramic_atom": {"Zr–Ta": {"least_angstrom": 2.84, "mean_angstrom": 2.95, "film_atoms": 14, "film_atoms_near_the_least": 13, "near_means_within_angstrom": 0.35}, "Zr–B": {"least_angstrom": 3.45, "mean_angstrom": 4.12, "film_atoms": 14, "film_atoms_near_the_least": 3, "near_means_within_angstrom": 0.35}}, "in_the_top_angstrom_of_a_cell_of_the_bare_face": "4 Ta", "area_angstrom2": 133.4, "film_principal_strains": [0.0312, 0.0206], "angle_as_laid_between_film_shortest_in_plane_bond_and_face_shortest_repeat_degrees": 0.0, "k_mesh": [5, 1, 1], "crystals": ["Ta₂B is indexed in I4/mcm, with a = 5.775 Å, c = 4.853 Å, as DFT relaxed it. It started from the Crystallography Open Database's entry 1511330, which PET-MAD relaxed first."], "structure_relaxed_by_PET_MAD": {"cell_angstrom": [[5.775, 0.0, 0.0], [0.0, 23.101, 0.0], [0.0, 0.0, 29.156]], "elements": ["Ta", "Ta", "Ta", "Ta", "Ta", "Ta", "Ta", "Ta", "Ta", "Ta", "Ta", "Ta", "Ta", "Ta", "Ta", "Ta", "B", "B", "B", "B", "B", "B", "B", "B", "Ta", "Ta", "Ta", "Ta", "Ta", "Ta", "Ta", "Ta", "Ta", "Ta", "Ta", "Ta", "Ta", "Ta", "Ta", "Ta", "B", "B", "B", "B", "B", "B", "B", "B", "Ta", "Ta", "Ta", "Ta", "Ta", "Ta", "Ta", "Ta", "Ta", "Ta", "Ta", "Ta", "Ta", "Ta", "Ta", "Ta", "B", "B", "B", "B", "B", "B", "B", "B", "Ta", "Ta", "Ta", "Ta", "Ta", "Ta", "Ta", "Ta", "Ta", "Ta", "Ta", "Ta", "Ta", "Ta", "Ta", "Ta", "B", "B", "B", "B", "B", "B", "B", "B", "Zr", "Zr", "Zr", "Zr", "Zr", "Zr", "Zr", "Zr", "Zr", "Zr", "Zr", "Zr", "Zr", "Zr", "Zr", "Zr", "Zr", "Zr", "Zr", "Zr", "Zr", "Zr", "Zr", "Zr", "Zr", "Zr", "Zr", "Zr", "Zr", "Zr", "Zr", "Zr", "Zr", "Zr", "Zr", "Zr", "Zr", "Zr", "Zr", "Zr", "Zr", "Zr", "Zr", "Zr", "Zr", "Zr", "Zr", "Zr", "Zr", "Zr", "Zr", "Zr", "Zr", "Zr", "Zr", "Zr"], "positions_angstrom": [[4.581, 21.204, 13.453], [4.853, 3.897, 13.452], [4.763, 9.532, 13.437], [4.666, 15.433, 13.477], [0.99, 19.369, 13.429], [0.99, 1.829, 13.464], [1.2, 7.664, 13.448], [1.053, 13.466, 13.461], [1.758, 22.105, 13.434], [1.877, 4.886, 13.44], [1.975, 10.538, 13.45], [1.834, 16.234, 13.461], [3.748, 18.302, 13.443], [3.945, 0.941, 13.468], [4.078, 6.772, 13.446], [3.883, 12.612, 13.457], [2.846, 20.201, 12.072], [2.903, 2.9, 12.489], [2.933, 8.668, 12.074], [2.875, 14.433, 12.067], [-0.031, 23.104, 12.112], [0.046, 5.763, 12.094], [0.013, 11.522, 12.491], [-0.037, 17.365, 12.48], [1.867, 18.247, 11.029], [1.943, 1.01, 11.031], [1.964, 6.731, 11.001], [1.885, 12.473, 11.025], [4.815, 19.212, 11.027], [4.774, 1.959, 11.028], [4.856, 7.697, 11.0], [4.848, 13.429, 11.032], [3.817, 22.142, 11.003], [3.845, 4.768, 11.029], [3.902, 10.629, 11.028], [3.877, 16.396, 11.028], [0.924, 21.176, 10.998], [1.01, 3.811, 11.028], [0.954, 9.666, 11.028], [0.91, 15.444, 11.029], [-0.006, 0.024, 9.933], [0.016, 5.749, 9.937], [0.005, 11.549, 9.724], [-0.01, 17.325, 9.727], [2.871, 20.191, 9.951], [2.891, 2.887, 9.727], [2.905, 8.684, 9.956], [2.881, 14.436, 10.008], [4.812, 21.176, 8.572], [4.812, 3.85, 8.572], [4.812, 9.626, 8.572], [4.812, 15.401, 8.572], [0.963, 19.25, 8.572], [0.963, 1.925, 8.572], [0.963, 7.7, 8.572], [0.963, 13.475, 8.572], [1.925, 22.138, 8.572], [1.925, 4.812, 8.572], [1.925, 10.588, 8.572], [1.925, 16.363, 8.572], [3.85, 18.288, 8.572], [3.85, 0.963, 8.572], [3.85, 6.738, 8.572], [3.85, 12.513, 8.572], [2.888, 20.214, 7.351], [2.888, 2.888, 7.351], [2.888, 8.663, 7.351], [2.888, 14.438, 7.351], [5.775, -0.0, 7.35], [5.775, 5.775, 7.35], [5.775, 11.55, 7.35], [5.775, 17.325, 7.35], [1.92, 18.293, 6.147], [1.92, 0.968, 6.147], [1.92, 6.743, 6.147], [1.92, 12.518, 6.147], [4.807, 19.246, 6.148], [4.807, 1.92, 6.148], [4.807, 7.695, 6.148], [4.807, 13.47, 6.148], [3.855, 22.133, 6.148], [3.855, 4.808, 6.148], [3.855, 10.583, 6.148], [3.855, 16.358, 6.148], [0.967, 21.18, 6.148], [0.967, 3.854, 6.148], [0.967, 9.63, 6.148], [0.967, 15.405, 6.148], [5.775, 23.1, 5.5], [5.775, 5.774, 5.5], [5.775, 11.55, 5.5], [5.775, 17.325, 5.5], [2.887, 20.213, 5.5], [2.887, 2.888, 5.5], [2.887, 8.663, 5.5], [2.887, 14.438, 5.5], [8.646, 22.92, 16.002], [5.865, 21.142, 16.011], [8.65, 26.127, 15.763], [5.656, 24.52, 16.037], [8.648, 29.367, 16.003], [5.847, 27.888, 15.986], [8.73, 32.687, 15.979], [5.754, 31.215, 16.004], [8.548, 36.064, 16.027], [5.755, 34.464, 15.758], [8.778, 39.432, 16.043], [5.778, 37.666, 16.011], [8.642, 42.767, 15.922], [5.786, 40.868, 15.74], [4.797, 22.842, 18.545], [7.699, 21.227, 18.554], [4.712, 26.194, 18.49], [7.668, 24.558, 18.498], [4.788, 29.488, 18.517], [7.66, 27.768, 18.528], [4.769, 32.812, 18.525], [7.674, 31.091, 18.517], [4.778, 36.023, 18.497], [7.597, 34.387, 18.484], [4.822, 39.373, 18.541], [7.697, 37.721, 18.556], [4.777, 42.601, 18.48], [7.631, 41.052, 18.488], [8.655, 22.868, 21.087], [5.767, 21.218, 21.087], [8.655, 26.168, 21.087], [5.767, 24.518, 21.087], [8.655, 29.468, 21.087], [5.767, 27.818, 21.087], [8.655, 32.768, 21.087], [5.767, 31.118, 21.087], [8.655, 36.069, 21.087], [5.767, 34.418, 21.087], [8.655, 39.369, 21.087], [5.767, 37.719, 21.087], [8.655, 42.669, 21.087], [5.767, 41.019, 21.087], [4.805, 22.868, 23.656], [7.692, 21.218, 23.656], [4.805, 26.168, 23.656], [7.692, 24.518, 23.656], [4.805, 29.468, 23.656], [7.692, 27.818, 23.656], [4.805, 32.768, 23.656], [7.692, 31.118, 23.656], [4.805, 36.069, 23.656], [7.692, 34.419, 23.656], [4.805, 39.369, 23.656], [7.692, 37.719, 23.656], [4.805, 42.669, 23.656], [7.692, 41.019, 23.656]]}, "structure_relaxed_by_DFT": {"cell_angstrom": [[5.775, 0.0, 0.0], [0.0, 23.101, 0.0], [0.0, 0.0, 29.156]], "elements": ["Ta", "Ta", "Ta", "Ta", "Ta", "Ta", "Ta", "Ta", "Ta", "Ta", "Ta", "Ta", "Ta", "Ta", "Ta", "Ta", "B", "B", "B", "B", "B", "B", "B", "B", "Ta", "Ta", "Ta", "Ta", "Ta", "Ta", "Ta", "Ta", "Ta", "Ta", "Ta", "Ta", "Ta", "Ta", "Ta", "Ta", "B", "B", "B", "B", "B", "B", "B", "B", "Ta", "Ta", "Ta", "Ta", "Ta", "Ta", "Ta", "Ta", "Ta", "Ta", "Ta", "Ta", "Ta", "Ta", "Ta", "Ta", "B", "B", "B", "B", "B", "B", "B", "B", "Ta", "Ta", "Ta", "Ta", "Ta", "Ta", "Ta", "Ta", "Ta", "Ta", "Ta", "Ta", "Ta", "Ta", "Ta", "Ta", "B", "B", "B", "B", "B", "B", "B", "B", "Zr", "Zr", "Zr", "Zr", "Zr", "Zr", "Zr", "Zr", "Zr", "Zr", "Zr", "Zr", "Zr", "Zr", "Zr", "Zr", "Zr", "Zr", "Zr", "Zr", "Zr", "Zr", "Zr", "Zr", "Zr", "Zr", "Zr", "Zr", "Zr", "Zr", "Zr", "Zr", "Zr", "Zr", "Zr", "Zr", "Zr", "Zr", "Zr", "Zr", "Zr", "Zr", "Zr", "Zr", "Zr", "Zr", "Zr", "Zr", "Zr", "Zr", "Zr", "Zr", "Zr", "Zr", "Zr", "Zr"], "positions_angstrom": [[4.661, 21.184, 13.379], [4.842, 3.868, 13.398], [4.742, 9.533, 13.418], [4.694, 15.398, 13.423], [1.027, 19.369, 13.405], [0.994, 1.836, 13.41], [1.13, 7.686, 13.389], [1.05, 13.505, 13.406], [1.818, 22.136, 13.377], [1.854, 4.89, 13.423], [1.97, 10.563, 13.398], [1.864, 16.241, 13.4], [3.757, 18.293, 13.402], [3.937, 0.918, 13.41], [4.009, 6.75, 13.386], [3.874, 12.615, 13.398], [2.871, 20.207, 12.084], [2.893, 2.9, 12.38], [2.908, 8.67, 12.099], [2.881, 14.433, 12.05], [-0.014, 23.103, 12.108], [0.021, 5.765, 12.117], [0.006, 11.525, 12.393], [-0.024, 17.357, 12.388], [1.895, 18.256, 10.994], [1.948, 0.991, 10.982], [1.947, 6.726, 10.977], [1.899, 12.474, 10.993], [4.83, 19.232, 10.987], [4.79, 1.958, 10.997], [4.839, 7.705, 10.978], [4.851, 13.448, 10.986], [3.828, 22.151, 10.969], [3.831, 4.79, 10.986], [3.876, 10.619, 10.995], [3.868, 16.397, 10.999], [0.941, 21.171, 10.975], [0.984, 3.822, 10.996], [0.941, 9.647, 10.985], [0.921, 15.429, 10.987], [-0.001, 0.018, 9.866], [0.005, 5.756, 9.868], [0.002, 11.548, 9.721], [-0.005, 17.329, 9.721], [2.883, 20.197, 9.888], [2.889, 2.89, 9.726], [2.894, 8.679, 9.884], [2.885, 14.436, 9.936], [4.812, 21.176, 8.572], [4.812, 3.85, 8.572], [4.812, 9.626, 8.572], [4.812, 15.401, 8.572], [0.963, 19.25, 8.572], [0.963, 1.925, 8.572], [0.963, 7.7, 8.572], [0.963, 13.475, 8.572], [1.925, 22.138, 8.572], [1.925, 4.812, 8.572], [1.925, 10.588, 8.572], [1.925, 16.363, 8.572], [3.85, 18.288, 8.572], [3.85, 0.963, 8.572], [3.85, 6.738, 8.572], [3.85, 12.513, 8.572], [2.888, 20.214, 7.351], [2.888, 2.888, 7.351], [2.888, 8.663, 7.351], [2.888, 14.438, 7.351], [5.775, -0.0, 7.35], [5.775, 5.775, 7.35], [5.775, 11.55, 7.35], [5.775, 17.325, 7.35], [1.92, 18.293, 6.147], [1.92, 0.968, 6.147], [1.92, 6.743, 6.147], [1.92, 12.518, 6.147], [4.807, 19.246, 6.148], [4.807, 1.92, 6.148], [4.807, 7.695, 6.148], [4.807, 13.47, 6.148], [3.855, 22.133, 6.148], [3.855, 4.808, 6.148], [3.855, 10.583, 6.148], [3.855, 16.358, 6.148], [0.967, 21.18, 6.148], [0.967, 3.854, 6.148], [0.967, 9.63, 6.148], [0.967, 15.405, 6.148], [5.775, 23.1, 5.5], [5.775, 5.774, 5.5], [5.775, 11.55, 5.5], [5.775, 17.325, 5.5], [2.887, 20.213, 5.5], [2.887, 2.888, 5.5], [2.887, 8.663, 5.5], [2.887, 14.438, 5.5], [8.672, 22.865, 15.98], [5.897, 21.169, 15.988], [8.654, 26.144, 15.858], [5.694, 24.496, 16.013], [8.612, 29.382, 15.995], [5.864, 27.853, 15.967], [8.743, 32.72, 15.967], [5.719, 31.19, 15.996], [8.566, 36.082, 15.997], [5.758, 34.434, 15.836], [8.8, 39.388, 16.016], [5.801, 37.711, 15.997], [8.658, 42.697, 15.964], [5.796, 40.932, 15.804], [4.794, 22.848, 18.501], [7.696, 21.214, 18.525], [4.722, 26.177, 18.457], [7.685, 24.544, 18.466], [4.806, 29.456, 18.482], [7.657, 27.762, 18.497], [4.768, 32.808, 18.494], [7.691, 31.117, 18.482], [4.779, 36.022, 18.463], [7.603, 34.402, 18.452], [4.815, 39.398, 18.504], [7.702, 37.697, 18.514], [4.787, 42.609, 18.437], [7.604, 41.022, 18.445], [8.67, 22.861, 21.04], [5.782, 21.211, 21.04], [8.67, 26.161, 21.04], [5.782, 24.511, 21.04], [8.67, 29.461, 21.04], [5.782, 27.811, 21.04], [8.67, 32.761, 21.04], [5.782, 31.112, 21.04], [8.67, 36.062, 21.04], [5.782, 34.412, 21.04], [8.67, 39.362, 21.04], [5.782, 37.712, 21.04], [8.67, 42.662, 21.04], [5.782, 41.012, 21.04], [4.82, 22.861, 23.609], [7.708, 21.211, 23.609], [4.82, 26.161, 23.609], [7.708, 24.511, 23.609], [4.82, 29.462, 23.609], [7.708, 27.811, 23.609], [4.82, 32.762, 23.609], [7.708, 31.112, 23.609], [4.82, 36.062, 23.609], [7.708, 34.412, 23.609], [4.82, 39.362, 23.609], [7.708, 37.712, 23.609], [4.82, 42.662, 23.609], [7.708, 41.012, 23.609]]}, "work_of_adhesion_is_capped": "The calculated work to part is larger than the metal's own work of cohesion, so the work of adhesion is the latter. The work to part is the interface's, and a margin of under about 0.1 J/m² doesn't settle which would break first.", "run_times": ["search of a film's placings with PET-MAD (152 atoms): 122 s on 16 vCPUs (AMD EPYC).", "r²SCAN+rVV10 relaxation of a slab, 5 runs (56 to 152 atoms): 68 to 464 s each on 16 vCPUs (AMD EPYC, Intel Xeon)."]}